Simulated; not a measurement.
{"formula": "KSi2P3", "space_group": "C2/c", "property": "relaxed structure and ground state", "method": {"name": "PBE0", "program": "dft", "in_general": "The crystal is relaxed with density functional theory in a plane-wave PAW code, using PBE0, a hybrid functional with a quarter of exact exchange, with spin. DFT starts from a learned potential's guess (PET-MAD or PET-OMat) where that lies near the starting structure, and from the starting structure too where the guess goes far. A few collinear magnetic orders are tried wherever a moment survives, and the relaxation keeps the starting symmetry unless such an order lowers it. All this is at 0 K, for perfectly ordered crystals, without zero-point energy, spin–orbit coupling, a Hubbard U or long-range dispersion forces. Here r²SCAN relaxes each crystal first and searches its magnetic orders. PBE0 then relaxes it again on a coarser k-mesh, and its energy is corrected to the usual mesh by the change that r²SCAN shows between the two. In HSE06, where we tested it, that leaves an error of about 2 meV per atom in an insulator, and up to 20 in a metal. Where both functionals give a crystal no moments and a gap of over 0.15 eV, and r²SCAN shows that the coarser mesh displaces its structure, that is corrected in the same way.", "caveats": ["Here k is in the reciprocal axes of the conventional cell. PBE0 is meant for wide gaps. In our tests, those that it put under 5 eV were 0.5 eV too wide on average, though ZnO's and AgCl's were a little too narrow."]}, "values": {"volume_Å3_per_atom": 22.67, "density_g_per_cm3": 2.3, "formation_energy_eV_per_atom": -0.412, "band_gap_eV": 2.36, "least_direct_gap_eV": 2.47, "magnetic_order": "none"}, "structure": {"cell": {"a": 10.163, "b": 10.163, "c": 21.225, "beta": 96.88}, "sites": [["K", "8f", 0.0788, 0.1878, 0.0665], ["K", "8f", 0.1706, 0.4372, 0.4334], ["Si", "4e", 0, 0.0605, 0.25], ["Si", "4e", 0, 0.5647, 0.25], ["Si", "8f", 0.0308, 0.1874, 0.8728], ["Si", "8f", 0.2194, 0.4375, 0.6277], ["Si", "8f", 0.2479, 0.1874, 0.75], ["P", "8f", 0.079, 0.3128, 0.5652], ["P", "8f", 0.1021, 0.4307, 0.1855], ["P", "8f", 0.1157, 0.0553, 0.6842], ["P", "8f", 0.1343, 0.1944, 0.3145], ["P", "8f", 0.1486, 0.3196, 0.8158], ["P", "8f", 0.1716, 0.0622, 0.9349]], "relaxed_in": "PBE0", "starting_structure": "a measured one from the Crystallography Open Database", "before_relaxation": {"space_group": "C2/c", "cell": {"a": 10.133, "b": 10.138, "c": 21.118, "beta": 96.88}, "sites": [["K", "8f", 0.079, 0.1879, 0.067], ["K", "8f", 0.1706, 0.4373, 0.433], ["Si", "4e", 0, 0.061, 0.25], ["Si", "4e", 0, 0.564, 0.25], ["Si", "8f", 0.031, 0.1875, 0.8736], ["Si", "8f", 0.2192, 0.4375, 0.6266], ["Si", "8f", 0.2484, 0.1877, 0.75], ["P", "8f", 0.0787, 0.3125, 0.5639], ["P", "8f", 0.1013, 0.4301, 0.1847], ["P", "8f", 0.1156, 0.0556, 0.6838], ["P", "8f", 0.134, 0.1953, 0.3153], ["P", "8f", 0.1488, 0.3195, 0.8164], ["P", "8f", 0.1718, 0.0623, 0.9361]]}}, "measured": ["Measured at an unlisted temperature: a = 10.133 Å, b = 10.138 Å, c = 21.118 Å and β = 96.88° (Feng et al., Journal of Solid State Chemistry, 2013; COD 1562574). The relaxed volume is 1.1% larger. In the measured cell, the relaxed fractional coordinates put every atom within 0.03 Å of its measured place."], "notes_on_the_results": {"notes": ["Relaxed KSi₂P₃: space group C2/c, 48 atoms in the primitive cell, 22.67 Å³ per atom, 2.30 g/cm³", "Neighbours: K1 and K2 have 8 P at 3.30 to 3.59 Å and 2 K at 3.58 to 3.60 Å. Si1, Si2 and Si5 have 4 P at 2.26 to 2.27 Å [SiP₄ tetrahedron, angles 105 to 117°]. Si3 and Si4 have 4 P at 2.22 to 2.25 Å [SiP₄ tetrahedron, angles 107 to 115°]. P1 and P6 have 2 Si at 2.22 Å (108° apart) and 4 K at 3.30 to 3.59 Å. P2, P3, P4 and P5 have 3 Si at 2.25 to 2.27 Å and 2 K at 3.50 to 3.52 Å. The shortest Si–Si distance is 3.56 Å.", "Formation energy: −0.412 eV per atom, from bcc K (space group Im-3m), Si (space group Fd-3m) and black P (space group Cmce; measured enthalpies usually start from red P or else from white P, which lies higher).", "Magnetism: no moments.", "r²SCAN had relaxed the crystal to 22.62 Å³ per atom.", "Band gap (PBE0): 2.36 eV, indirect, from a point near k = (0.27, 0.27, 0) to Γ. At their nearest, the two edges' k-points lie 0.23 Å⁻¹ apart. The least direct gap is 2.47 eV, at Γ. On this structure r²SCAN's gap is 1.22 eV, and its least direct gap is 1.33 eV. Here k is in the reciprocal axes of the conventional cell. PBE0 is meant for wide gaps. In our tests, those that it put under 5 eV were 0.5 eV too wide on average, though ZnO's and AgCl's were a little too narrow."]}, "run_times": {"this_calculation": ["The learned potential PET-MAD, first guess at the structure, which DFT may not use (48 atoms): 13 s on 4 vCPUs (AMD EPYC).", "r²SCAN single point, 4 runs (48 atoms): from 12 s (15 k-points, spin-polarised) to 28 s (64 k-points) on 16 vCPUs (AMD EPYC), summing to 77 s.", "r²SCAN relaxation (48 atoms, 15 k-points, 5 steps): 17 s on 16 vCPUs (AMD EPYC).", "PBE0 relaxation (48 atoms, 9 k-points, 5 steps): 2.1 min on 32 vCPUs (AMD EPYC).", "r²SCAN single point with band energies, 3 runs (48 atoms, 15 k-points): from 21 s (bands at 35 k-points) to 28 s (bands at 41 k-points) on 16 vCPUs (AMD EPYC), summing to 74 s.", "PBE0 single point with band energies (48 atoms, 9 k-points, bands at 1 k-point): 46 s on 32 vCPUs (AMD EPYC).", "Together these used 2.3 vCPU-hours."]}}